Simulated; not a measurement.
{"formula": "Mg3ReH7", "space_group": "P6_3/mmc", "property": "Bader charges", "method": {"name": "r²SCAN, with Bader's analysis of the density", "program": "our DFT code", "known_error": "In our tests on over 100 crystals, our DFT code's and VASP's mean charges of an element differed by 0.01 e in the median, and by about 0.3 e at most, in perchlorates, where our DFT code's match a calculation with all the electrons."}, "notes": ["Sites are numbered by element in the order of the structure's list, and are given only where an element's atoms differ by 0.05 e or more.", "A Bader charge is not an oxidation state: in a salt it's usually smaller, and in an alloy it also counts how the atoms share the space.", "Our own script averages the atoms' charges, and gives any maximum of the density on a bond between two like atoms of a non-metal or metalloid to those atoms.", "The values leave out spin–orbit coupling.", "The remaining notes are on the crystal's structure and ground state.", "The gap in r²SCAN is typically 20 to 30% too narrow, by our tests."], "values": {"mean_charges_e": {"Mg": 1.67, "Re": -0.46, "H": -0.65}, "charges_of_unlike_sites_e": {"H1": -0.87, "H2": -0.61}, "mean_basin_volumes_Å3": {"Mg": 6.0, "Re": 20.5, "H": 9.7}}, "structure": {"cell": {"a": 4.822, "c": 10.553}, "sites": [["Mg", "2b", 0, 0, 0.25], ["Mg", "4f", "1/3", "2/3", 0.0686], ["Re", "2a", 0, 0, 0], ["H", "2c", "1/3", "2/3", 0.25], ["H", "12k", 0.1685, 0.337, 0.5981]], "relaxed_in": "r²SCAN", "starting_structure": "a calculated one from the Materials Project"}, "ground_state": {"method": "r²SCAN", "program": "our DFT code", "energy_above_hull_meV_per_atom": 0, "magnetic_order": "none"}, "run_times": {"this_property": ["Our DFT code, r²SCAN single point with Bader charges (22 atoms, 256 k-points): 25 s on 4 vCPUs (AMD EPYC)."]}}